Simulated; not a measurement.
{"formula": "AgVP2S6", "space_group": "P2/c", "property": "lattice thermal conductivity", "of": {"temperature_K": 300}, "method": {"name": "the phonons' Boltzmann equation with three-phonon, four-phonon and isotope scattering but none by spins, and wave-like tunnelling between branches, on forces from r²SCAN+rVV10", "program": "The DFT code, phono3py 4.13 and FourPhonon 1.3, with our own scripts for the force constants", "known_error": "In our tests near 300 K, some in PBEsol, crystals that were too anharmonic for this method or had imaginary modes came out at 0.3 to 4 times the measured value."}, "notes": ["The forces are those of the antiferromagnetic state that was calculated, at 0 K. Heat that the spins carry is left out, and so is their scattering of phonons. That scattering would lower the lattice's part, above all where the spins are disordered. In our test at 300 K, MnF₂, MnO and MnTe, and NiO and Fe₂O₃ with a U, came out at 0.7 to 1.4 times their measured conductivities, but Cr₂O₃ at 3.4 times.", "An element's sites are numbered in the order in which the structure lists them.", "Wavevectors q are in the reciprocal axes of the conventional cell.", "The remaining notes are on the crystal's structure and ground state.", "Without a U, the gap in r²SCAN+rVV10 of a compound with moments on an open d shell can be several times too narrow.", "r²SCAN+rVV10 can choose the wrong magnetic order, or give one to a crystal that really has none."], "caution": "Some of these results are doubtful; see the notes after them.", "values": {"conductivity_W_per_m_K": null}, "structure": {"cell": {"a": 6.768, "b": 10.647, "c": 5.929, "beta": 106.64}, "sites": [["Ag", "2e", 0, 0.0642, 0.25], ["V", "2e", 0, 0.4183, 0.25], ["P", "4g", 0.1705, 0.2529, 0.8004], ["S", "4g", 0.2284, 0.421, 0.9911], ["S", "4g", 0.2402, 0.2694, 0.4883], ["S", "4g", 0.2826, 0.1023, 0.9852]], "relaxed_in": "r²SCAN+rVV10", "starting_structure": "a measured one from the Crystallography Open Database"}, "ground_state": {"method": "r²SCAN+rVV10", "program": "dft", "energy_above_hull_meV_per_atom": 0, "magnetic_order": "antiferromagnetic"}, "notes_on_the_results": {"notes": ["The conductivity isn't settled, since at 300 K the calculated widths of its phonons are on average 11.8% of their frequencies, and we trust this perturbation theory only up to 8%. Without four-phonon scattering, whose calculated rates are unsure once they are so high, the mean width would be 6.8%. The fitted force constants give no imaginary phonon.", "Much of the heat would pass by tunnelling between modes, which this method overestimates in a crystal of weakly bound layers, chains or molecules. The solution itself came to 0.51 W/(m K), as a mean over directions. That and the figures below may be far off, and count as no values. In our tests, crystals that were too anharmonic mostly came out at 0.4 to 0.9 times their measured conductivities, but CuI at 4 times. The force constants were fitted to the forces in 70 randomly displaced supercells, with Born charges found by perturbation theory with PBEsol+U, on the crystal as relaxed in that, with a U of 2.4 eV on V.", "By direction, the solution came to 0.32 W/(m K) along a, 0.41 along b and 0.83 along c, and its principal values are 0.29, 0.41 and 0.83. The lowest lies 3° from the normal to b and c. The lowest isn't settled, since much of it is tunnelling between modes, which this method overestimates across weakly bound layers or chains.", "The heat capacity is 1.73 MJ/(m³ K). In displacements as large as classical thermal motion's, the cubic forces are 16% of the harmonic ones. The strongest bonds set that figure, which says little of a loosely held atom. Over all the modes, most of which carry little heat, the phonons' widths are on average 11.8% of their frequencies, and would be 6.8% without four-phonon scattering. Four-phonon collisions make 27% of the scattering of those that carry the heat.", "Half of the heat is carried by phonons below 59 cm⁻¹, and nine tenths below 281, in a spectrum that reaches 651 and whose widest gap runs from 428 to 503. Half is carried by free paths of over 1.6 nm, in modes that hold 2.1% of the heat capacity. Half is carried by phonons that are faster than 1.5 km/s, and half by those that live longer than 1.3 ps. These medians follow whichever modes still carry the heat, so more scattering can raise them.", "By frequency, in steps of 50 cm⁻¹ from zero, the shares of the heat are 46, 18, 6, 9, 5, 11 and 2%, with 4% above 350. By branch, counted from the lowest at each wavevector, the first 6 carry 19, 14, 4, 6, 2 and 1%, and the other 54 together 54%.", "These are the 8 modes with the largest shares of the heat on this mesh of 315 wavevectors, each with its number of equivalent wavevectors, its frequency, speed and lifetime, and their joint share: branch 4 at q = (0, 1/5, 0), ×2, 30 cm⁻¹, 4.5 km/s, 6.3 ps, 5.0%; branch 1 at q = (1/7, 0, 0), ×2, 9 cm⁻¹, 1.3 km/s, 55 ps, 4.1%; branch 1 at q = (0, 0, 1/9), ×2, 10 cm⁻¹, 2.0 km/s, 25 ps, 3.9%; branch 2 at q = (0, 0, 1/9), ×2, 16 cm⁻¹, 2.5 km/s, 14 ps, 3.4%; branch 2 at q = (1/7, 0, −1/9), ×2, 18 cm⁻¹, 2.3 km/s, 12 ps, 2.9%; branch 3 at q = (1/7, 0, 0), ×2, 22 cm⁻¹, 2.7 km/s, 8.2 ps, 2.7%; branch 2 at q = (1/7, 0, 0), ×2, 11 cm⁻¹, 1.5 km/s, 25 ps, 2.5%; branch 2 at q = (1/7, 1/5, 0), ×4, 21 cm⁻¹, 1.9 km/s, 6.1 ps, 1.6%. The modes nearest Γ also stand for the longer waves that the mesh misses, so their shares, and those of the lowest frequencies, depend on the mesh. The four-phonon rates are sampled at random, so the lifetime and share of a mode that is scattered mostly that way can be far off.", "It would be 33% higher without four-phonon scattering, 1% higher with one isotope of each element, and the same by relaxation times. Tunnelling between modes gives 45% of it, or 0.23 W/(m K), which is left out of the shares of the heat above. Our own correction for the longest sound waves, which phono3py's mesh samples poorly, gives 8% of the conductivity. In grains of 100 nm, whose walls scatter every phonon, it is 0.48 W/(m K), or 94% as much. Of the heat in those grains, tunnelling aside, half is carried below 77 cm⁻¹ and nine tenths below 285, and the lowest three branches carry 31%. Tunnelling isn't calculated again for the mean values without four-phonon scattering, with one isotope of each element and in grains, but is held at 0.23 W/(m K).", "By the fitted force constants, the lowest optical mode at Γ is 22 cm⁻¹, with 67% of its kinetic energy on Ag and 25% on S (17% on S3); and the lowest mode of the waves that double the cell, at q = (0, 1/2, 0), is 19 cm⁻¹, with 38% of its kinetic energy on S (13% on S1 and 13% on S3), 37% on Ag, 13% on P and 12% on V. Under 40 cm⁻¹ the fit can be off by tens of cm⁻¹, and can hide a weak instability.", "At 300 K its phonons are strongly damped. Heat then also shifts their frequencies, which is left out, and can change the value by a third or more.", "A separate calculation of its harmonic spectrum, by frozen waves, found no imaginary mode at its own wavevectors.", "The remaining notes are on the crystal's structure and ground state.", "Against the structure on which the magnetic orders were first compared, the lowest one's relaxation strains the crystal by up to 1.6% and shifts atoms by up to 0.13 Å."]}, "run_times": {"this_property": ["Drawing of randomly displaced supercells: 2 s on 4 vCPUs (Intel Xeon).", "r²SCAN+rVV10 single point, 72 runs (spin-polarised): from 48 s (60 atoms, 12 k-points) to 6.8 min (100 atoms, 10 k-points) on 16 vCPUs, summing to 3.2 h.", "r²SCAN+rVV10 single point, 2 runs (100 atoms, 40 k-points, spin-polarised): 4.5 to 6.0 min each on 32 vCPUs (AMD EPYC).", "PBEsol+U single point, 4 runs (20 atoms, spin-polarised): from 13 s (12 k-points, light settings) to 31 s (24 k-points) on 4 vCPUs (AMD EPYC), summing to 88 s.", "PBEsol+U single point (20 atoms, 96 k-points, spin-polarised): 32 s on 16 vCPUs (AMD EPYC).", "PBEsol+U search for the lowest filling of the orbitals, 2 runs (20 atoms, 8 k-points, spin-polarised, light settings): 20 to 40 s each on 4 vCPUs (AMD EPYC).", "PBEsol+U relaxation, 2 runs (20 atoms, spin-polarised): 37 s (108 k-points, 2 steps) and 56 s (48 k-points, 9 steps) on 16 vCPUs (AMD EPYC).", "PBEsol+U single point with band energies, 3 runs (20 atoms, 108 k-points, spin-polarised): from 29 s (bands at 20 k-points) to 60 s (bands at 114 k-points) on 16 vCPUs (AMD EPYC), summing to 2.2 min.", "PBEsol+U DFPT permittivity and Born charges with their ground state (20 atoms, 108 k-points, 240-point k-mesh for the field's response in a reduced basis, spin-polarised): 11 min on 32 vCPUs (AMD EPYC).", "phono3py and FourPhonon, phonon Boltzmann transport with three-phonon scattering and randomly sampled four-phonon processes, after a fit of force constants to given forces (20 atoms, 315 three-phonon q-points): 5.8 min on 16 vCPUs (Intel Xeon).", "Together these used 65 vCPU-hours."]}}